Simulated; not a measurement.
{"material": "monolayer MoSe₂ on Mo(110)", "family": "contacts to monolayer semiconductors", "design": {"channel": "MoSe2", "contact": "Mo", "face": null}, "system": "monolayer MoSe₂ on Mo(110)", "channel": "MoSe₂", "contact": "Mo", "contact_structure": "bcc", "contact_face": "(110)", "method": "One unstrained sheet on a slab of the contact, relaxed in r²SCAN+rVV10 by our DFT code, with 0.1 eV of Gaussian smearing, from a structure that the learned potential PET-MAD had chosen and relaxed. The free sheet's HSE06 band edges, with spin–orbit shifts from r²SCAN in VASP, are placed by the electrostatic potential at the sheet's innermost atoms. The values are the cells' weighted mean.", "check_against_measurements": {"summary": "Against published spectra of 18 monolayers on clean conductors (such as those of Bruix et al.), hole barriers were 0.20 eV off (root mean square, and 0.64 at worst), and the change from one channel to another 0.13 eV off, while three monolayer transistors' electron barriers (Xing et al. and Liu et al.) were 0.16 to 0.63 eV under the calculated ones. The change from one contact to another is much less sure: in those spectra it was 0.23 eV off, no better than predicting no change (0.20), and in devices, mostly of thicker flakes that were calculated as one sheet, it was 0.34 eV off against 0.42, a gain that rests on one laboratory's series, with only 5 of 14 large calculated changes measured at half their size or more. One more measured contact gave no result, as its relaxation didn't settle. A later comparison, with one spectrum each of MoSSe, WSSe, PtTe₂, phosphorene, arsenene and PbI₂ (such as that of Sakano et al.), was worse: their hole barriers were 0.38 eV off (0.73 for phosphorene), and a change of channel 0.41 eV, against 0.73 for predicting none. Beyond those, only the dichalcogenides of Mo and W, PtSe₂, InSe and GaSe were compared. The other properties, the metallic compounds and most of the other contacts weren't.", "properties": {"electron barrier": {"bar": "missed, with an error of 0.23 eV in a change of contact in spectra, against 0.20 for predicting no change, though it met the bar in devices and, over all the spectra, for a change of channel", "least_change_taken_as_resolved": "0.45 eV"}, "hole barrier": {"bar": "missed, with an error of 0.23 eV in a change of contact in spectra, against 0.20 for predicting no change, though it met the bar in devices and, over all the spectra, for a change of channel", "least_change_taken_as_resolved": "0.45 eV"}}, "failed": {"a barrier's change between two contacts, against spectra": "an error in a change of 0.23 eV, against a bar of 0.40 and 0.20 for predicting no change, though it beat that against devices"}}, "limits": "This is an ideal, clean and static contact to an undoped sheet, unlike a metal that is evaporated straight onto one. The free sheet's edges are moved rigidly, which leaves out the contact's screening of the gap and the mixing of their states. Barriers read from transistors can be far lower. Only Fe, Co and Ni have spin, and no charge density wave is looked for. The sheet can shift one thin slab's work function by up to about 0.3 eV.", "caution": "Some of these results are doubtful; see the notes after them.", "definitions": "The electron barrier is the sheet's conduction edge less the Fermi level, and the hole barrier the Fermi level less its valence edge. The spacing is between the two facing planes of atoms. The work of separation parts the two without letting either relax.", "free_sheet": {"lattice_A": [3.304, 3.304], "ionisation_energy_eV": 5.622, "electron_affinity_eV": 3.817}, "values": {"electron_barrier_eV": 0.767, "hole_barrier_eV": 1.038, "work_function_of_slab_underside_eV": 4.766, "vacuum_level_change_on_adding_sheet_eV": -0.252, "rigid_work_of_separation_J_per_m2": 1.526, "spacing_between_outer_planes_A": 2.47}, "cells": [{"contact_thickness": "4 planes", "contact_strains": [0.0242, -0.0395], "area_A2": 75.62, "weight": 0.5, "values": {"electron_barrier_eV": 0.773, "hole_barrier_eV": 1.032, "work_function_of_slab_underside_eV": 4.773, "vacuum_level_change_on_adding_sheet_eV": -0.254, "rigid_work_of_separation_J_per_m2": 1.528, "spacing_between_outer_planes_A": 2.467}, "largest_force_eV_per_A": 0.026, "structure_from_learned_potential": {"cell_A": [[6.607, 0.0, 0.0], [0.0, 11.444, 0.0], [0.0, 0.0, 26.471]], "symbols": ["Mo", "Se", "Se", "Mo", "Se", "Se", "Mo", "Se", "Se", "Mo", "Se", "Se", "Mo", "Se", "Se", "Mo", "Se", "Se", "Mo", "Se", "Se", "Mo", "Se", "Se", "Mo", "Mo", "Mo", "Mo", "Mo", "Mo", "Mo", "Mo", "Mo", "Mo", "Mo", "Mo", "Mo", "Mo", "Mo", "Mo", "Mo", "Mo", "Mo", "Mo", "Mo", "Mo", "Mo", "Mo", "Mo", "Mo", "Mo", "Mo", "Mo", "Mo", "Mo", "Mo", "Mo", "Mo", "Mo", "Mo", "Mo", "Mo", "Mo", "Mo", "Mo", "Mo", "Mo", "Mo"], "positions_A": [[4.405, 7.425, 17.72], [4.418, 9.289, 19.426], [4.428, 9.401, 16.09], [7.723, 7.416, 17.746], [7.733, 9.283, 19.455], [7.754, 9.339, 16.111], [6.089, 10.264, 17.807], [6.039, 12.171, 19.469], [6.096, 12.147, 16.115], [4.406, 13.134, 17.781], [4.382, 15.051, 19.4], [4.402, 15.012, 15.944], [9.365, 10.295, 17.82], [9.369, 12.203, 19.471], [9.33, 12.194, 16.147], [7.686, 13.126, 17.823], [7.687, 15.096, 19.393], [7.664, 14.989, 16.113], [5.999, 15.996, 17.731], [6.041, 17.907, 19.363], [6.061, 17.908, 15.955], [9.374, 15.99, 17.713], [9.378, 17.894, 19.366], [9.339, 17.917, 16.011], [-0.005, 0.073, 13.635], [2.428, 0.993, 13.643], [0.649, 3.166, 13.627], [4.842, 2.12, 13.623], [3.028, 4.137, 13.611], [1.193, 6.253, 13.63], [5.426, 5.237, 13.614], [3.579, 7.231, 13.598], [1.751, 9.355, 13.631], [5.965, 8.323, 13.595], [4.177, 10.319, 13.633], [6.307, 9.884, 11.431], [2.102, 10.924, 11.431], [0.3, 1.561, 11.431], [4.505, 0.52, 11.431], [2.703, 2.601, 11.431], [0.901, 4.682, 11.431], [5.106, 3.641, 11.431], [3.304, 5.722, 11.431], [1.502, 7.803, 11.431], [5.706, 6.762, 11.431], [3.904, 8.843, 11.431], [6.007, 8.323, 9.165], [1.802, 9.364, 9.165], [0.0, 0.0, 9.165], [4.205, 10.404, 9.165], [2.403, 1.04, 9.165], [0.601, 3.121, 9.165], [4.805, 2.081, 9.165], [3.003, 4.162, 9.165], [1.201, 6.242, 9.165], [5.406, 5.202, 9.165], [3.604, 7.283, 9.165], [5.706, 6.762, 7.0], [1.502, 7.803, 7.0], [6.307, 9.884, 7.0], [3.904, 8.843, 7.0], [2.102, 10.924, 7.0], [0.3, 1.561, 7.0], [4.505, 0.52, 7.0], [2.703, 2.601, 7.0], [0.901, 4.682, 7.0], [5.106, 3.641, 7.0], [3.304, 5.722, 7.0]]}, "structure_after_dft": {"cell_A": [[6.607, 0.0, 0.0], [0.0, 11.444, 0.0], [0.0, 0.0, 26.471]], "symbols": ["Mo", "Se", "Se", "Mo", "Se", "Se", "Mo", "Se", "Se", "Mo", "Se", "Se", "Mo", "Se", "Se", "Mo", "Se", "Se", "Mo", "Se", "Se", "Mo", "Se", "Se", "Mo", "Mo", "Mo", "Mo", "Mo", "Mo", "Mo", "Mo", "Mo", "Mo", "Mo", "Mo", "Mo", "Mo", "Mo", "Mo", "Mo", "Mo", "Mo", "Mo", "Mo", "Mo", "Mo", "Mo", "Mo", "Mo", "Mo", "Mo", "Mo", "Mo", "Mo", "Mo", "Mo", "Mo", "Mo", "Mo", "Mo", "Mo", "Mo", "Mo", "Mo", "Mo", "Mo", "Mo"], "positions_A": [[4.453, 7.464, 17.752], [4.441, 9.318, 19.475], [4.446, 9.436, 16.118], [7.732, 7.449, 17.776], [7.749, 9.317, 19.485], [7.773, 9.383, 16.154], [6.095, 10.296, 17.846], [6.058, 12.218, 19.484], [6.119, 12.163, 16.131], [4.425, 13.16, 17.785], [4.407, 15.098, 19.385], [4.421, 15.045, 15.966], [9.395, 10.331, 17.865], [9.396, 12.25, 19.495], [9.357, 12.205, 16.166], [7.712, 13.152, 17.843], [7.708, 15.134, 19.394], [7.682, 15.008, 16.112], [6.034, 16.052, 17.728], [6.075, 17.93, 19.402], [6.098, 17.98, 15.941], [9.384, 16.03, 17.708], [9.402, 17.924, 19.38], [9.365, 17.983, 16.041], [-0.023, 0.07, 13.626], [2.45, 0.984, 13.608], [0.628, 3.169, 13.604], [4.83, 2.122, 13.614], [3.034, 4.138, 13.616], [1.192, 6.255, 13.614], [5.401, 5.239, 13.598], [3.581, 7.231, 13.608], [1.764, 9.361, 13.621], [5.966, 8.304, 13.583], [4.205, 10.313, 13.634], [6.307, 9.884, 11.418], [2.102, 10.924, 11.418], [0.3, 1.561, 11.418], [4.505, 0.52, 11.418], [2.703, 2.601, 11.418], [0.901, 4.682, 11.418], [5.106, 3.641, 11.418], [3.304, 5.722, 11.418], [1.502, 7.803, 11.418], [5.706, 6.762, 11.418], [3.904, 8.843, 11.418], [6.007, 8.323, 9.164], [1.802, 9.364, 9.164], [0.0, 0.0, 9.164], [4.205, 10.404, 9.164], [2.403, 1.04, 9.164], [0.601, 3.121, 9.164], [4.805, 2.081, 9.164], [3.003, 4.162, 9.164], [1.201, 6.242, 9.164], [5.406, 5.202, 9.164], [3.604, 7.283, 9.164], [5.706, 6.762, 6.998], [1.502, 7.803, 6.998], [6.307, 9.884, 6.998], [3.904, 8.843, 6.998], [2.102, 10.924, 6.998], [0.3, 1.561, 6.998], [4.505, 0.52, 6.998], [2.703, 2.601, 6.998], [0.901, 4.682, 6.998], [5.106, 3.641, 6.998], [3.304, 5.722, 6.998]]}}, {"contact_thickness": "5 planes", "contact_strains": [0.0242, -0.0395], "area_A2": 75.62, "weight": 0.5, "values": {"electron_barrier_eV": 0.76, "hole_barrier_eV": 1.045, "work_function_of_slab_underside_eV": 4.758, "vacuum_level_change_on_adding_sheet_eV": -0.25, "rigid_work_of_separation_J_per_m2": 1.523, "spacing_between_outer_planes_A": 2.473}, "largest_force_eV_per_A": 0.026, "structure_from_learned_potential": {"cell_A": [[6.607, 0.0, 0.0], [0.0, 11.444, 0.0], [0.0, 0.0, 28.724]], "symbols": ["Mo", "Se", "Se", "Mo", "Se", "Se", "Mo", "Se", "Se", "Mo", "Se", "Se", "Mo", "Se", "Se", "Mo", "Se", "Se", "Mo", "Se", "Se", "Mo", "Se", "Se", "Mo", "Mo", "Mo", "Mo", "Mo", "Mo", "Mo", "Mo", "Mo", "Mo", "Mo", "Mo", "Mo", "Mo", "Mo", "Mo", "Mo", "Mo", "Mo", "Mo", "Mo", "Mo", "Mo", "Mo", "Mo", "Mo", "Mo", "Mo", "Mo", "Mo", "Mo", "Mo", "Mo", "Mo", "Mo", "Mo", "Mo", "Mo", "Mo", "Mo", "Mo", "Mo", "Mo", "Mo", "Mo", "Mo", "Mo", "Mo", "Mo", "Mo", "Mo", "Mo", "Mo", "Mo", "Mo"], "positions_A": [[4.421, 7.402, 19.975], [4.435, 9.264, 21.682], [4.45, 9.374, 18.338], [7.739, 7.392, 20.001], [7.752, 9.26, 21.708], [7.769, 9.316, 18.368], [6.104, 10.239, 20.062], [6.055, 12.147, 21.724], [6.111, 12.122, 18.371], [4.422, 13.108, 20.035], [4.394, 15.026, 21.655], [4.418, 14.987, 18.203], [9.386, 10.268, 20.072], [9.384, 12.176, 21.723], [9.346, 12.17, 18.4], [7.701, 13.102, 20.077], [7.704, 15.069, 21.651], [7.677, 14.964, 18.366], [6.017, 15.968, 19.989], [6.057, 17.882, 21.618], [6.077, 17.876, 18.219], [9.386, 15.966, 19.967], [9.394, 17.868, 21.621], [9.355, 17.895, 18.264], [-0.004, 0.073, 15.89], [2.43, 0.989, 15.897], [0.651, 3.164, 15.88], [4.844, 2.123, 15.874], [3.03, 4.136, 15.868], [1.193, 6.252, 15.886], [5.428, 5.239, 15.867], [3.578, 7.229, 15.851], [1.75, 9.352, 15.886], [5.966, 8.327, 15.849], [4.177, 10.319, 15.885], [6.307, 9.884, 13.683], [2.102, 10.924, 13.683], [0.3, 1.561, 13.683], [4.505, 0.52, 13.683], [2.703, 2.601, 13.683], [0.901, 4.682, 13.683], [5.106, 3.641, 13.683], [3.304, 5.722, 13.683], [1.502, 7.803, 13.683], [5.706, 6.762, 13.683], [3.904, 8.843, 13.683], [6.007, 8.323, 11.418], [1.802, 9.364, 11.418], [0.0, 0.0, 11.418], [4.205, 10.404, 11.418], [2.403, 1.04, 11.418], [0.601, 3.121, 11.418], [4.805, 2.081, 11.418], [3.003, 4.162, 11.418], [1.201, 6.242, 11.418], [5.406, 5.202, 11.418], [3.604, 7.283, 11.418], [5.706, 6.762, 9.166], [1.502, 7.803, 9.166], [6.307, 9.884, 9.166], [3.904, 8.843, 9.166], [2.102, 10.924, 9.166], [0.3, 1.561, 9.166], [4.505, 0.52, 9.166], [2.703, 2.601, 9.166], [0.901, 4.682, 9.166], [5.106, 3.641, 9.166], [3.304, 5.722, 9.166], [5.406, 5.202, 7.0], [1.201, 6.242, 7.0], [6.007, 8.323, 7.0], [3.604, 7.283, 7.0], [1.802, 9.364, 7.0], [0.0, 0.0, 7.0], [4.205, 10.404, 7.0], [2.403, 1.04, 7.0], [0.601, 3.121, 7.0], [4.805, 2.081, 7.0], [3.003, 4.162, 7.0]]}, "structure_after_dft": {"cell_A": [[6.607, 0.0, 0.0], [0.0, 11.444, 0.0], [0.0, 0.0, 28.724]], "symbols": ["Mo", "Se", "Se", "Mo", "Se", "Se", "Mo", "Se", "Se", "Mo", "Se", "Se", "Mo", "Se", "Se", "Mo", "Se", "Se", "Mo", "Se", "Se", "Mo", "Se", "Se", "Mo", "Mo", "Mo", "Mo", "Mo", "Mo", "Mo", "Mo", "Mo", "Mo", "Mo", "Mo", "Mo", "Mo", "Mo", "Mo", "Mo", "Mo", "Mo", "Mo", "Mo", "Mo", "Mo", "Mo", "Mo", "Mo", "Mo", "Mo", "Mo", "Mo", "Mo", "Mo", "Mo", "Mo", "Mo", "Mo", "Mo", "Mo", "Mo", "Mo", "Mo", "Mo", "Mo", "Mo", "Mo", "Mo", "Mo", "Mo", "Mo", "Mo", "Mo", "Mo", "Mo", "Mo", "Mo"], "positions_A": [[4.461, 7.436, 19.997], [4.451, 9.287, 21.722], [4.458, 9.406, 18.359], [7.744, 7.416, 20.025], [7.763, 9.286, 21.73], [7.781, 9.351, 18.399], [6.106, 10.262, 20.094], [6.071, 12.184, 21.734], [6.128, 12.132, 18.386], [4.435, 13.126, 20.038], [4.415, 15.065, 21.638], [4.432, 15.013, 18.229], [9.408, 10.3, 20.108], [9.406, 12.215, 21.743], [9.368, 12.178, 18.413], [7.724, 13.124, 20.093], [7.722, 15.1, 21.65], [7.69, 14.973, 18.359], [6.051, 16.014, 19.986], [6.083, 17.901, 21.651], [6.105, 17.929, 18.213], [9.389, 15.995, 19.957], [9.414, 17.892, 21.627], [9.373, 17.952, 18.289], [-0.022, 0.074, 15.874], [2.444, 0.984, 15.857], [0.626, 3.167, 15.848], [4.824, 2.124, 15.859], [3.037, 4.137, 15.868], [1.197, 6.256, 15.854], [5.403, 5.243, 15.846], [3.586, 7.23, 15.853], [1.768, 9.359, 15.868], [5.971, 8.313, 15.827], [4.201, 10.314, 15.882], [6.307, 9.884, 13.671], [2.102, 10.924, 13.671], [0.3, 1.561, 13.671], [4.505, 0.52, 13.671], [2.703, 2.601, 13.671], [0.901, 4.682, 13.671], [5.106, 3.641, 13.671], [3.304, 5.722, 13.671], [1.502, 7.803, 13.671], [5.706, 6.762, 13.671], [3.904, 8.843, 13.671], [6.007, 8.323, 11.421], [1.802, 9.364, 11.421], [0.0, 0.0, 11.421], [4.205, 10.404, 11.421], [2.403, 1.04, 11.421], [0.601, 3.121, 11.421], [4.805, 2.081, 11.421], [3.003, 4.162, 11.421], [1.201, 6.242, 11.421], [5.406, 5.202, 11.421], [3.604, 7.283, 11.421], [5.706, 6.762, 9.166], [1.502, 7.803, 9.166], [6.307, 9.884, 9.166], [3.904, 8.843, 9.166], [2.102, 10.924, 9.166], [0.3, 1.561, 9.166], [4.505, 0.52, 9.166], [2.703, 2.601, 9.166], [0.901, 4.682, 9.166], [5.106, 3.641, 9.166], [3.304, 5.722, 9.166], [5.406, 5.202, 7.011], [1.201, 6.242, 7.011], [6.007, 8.323, 7.011], [3.604, 7.283, 7.011], [1.802, 9.364, 7.011], [0.0, 0.0, 7.011], [4.205, 10.404, 7.011], [2.403, 1.04, 7.011], [0.601, 3.121, 7.011], [4.805, 2.081, 7.011], [3.003, 4.162, 7.011]]}}], "notes_on_the_results": {"notes": ["the sheet is chemically bound, by over 1 J/m², so mixed states may lie in its gap, and the barriers only say where the free sheet's edges would lie"]}, "run_times": ["starting structure from the learned potential PET-MAD, 2 runs (68 to 79 atoms): 53 to 59 s each on 16 vCPUs (AMD EPYC).", "r²SCAN+rVV10 relaxation in our DFT code, 2 runs (68 to 79 atoms): 366 to 406 s each on 16 vCPUs (AMD EPYC).", "r²SCAN+rVV10 single point in our DFT code, 2 runs (68 to 79 atoms): 110 to 171 s each on 60 vCPUs (AMD EPYC).", "r²SCAN+rVV10 single points on the whole and its two parts in our DFT code, 2 runs (68 to 79 atoms): 171 to 255 s each on 16 vCPUs (AMD EPYC)."]}